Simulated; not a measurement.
{"formula": "K3ZnIn3Br8", "space_group": "R-3m", "property": "electric field gradients and quadrupole couplings", "method": {"name": "r²SCAN+rVV10", "program": "dft", "known_error": "In our tests on 74 crystals, 83 quadrupole couplings of various elements lay typically 10% from the measured ones, and within 25% four times in five, though small ones can be far off."}, "notes": ["The gradients are for atoms at rest. Vzz is the tensor's principal value of largest size. A coupling is the size of eQVzz/h, for the isotope's tabulated quadrupole moment Q (Stone, IAEA, INDC(NDS)-0833, 2021). A site's number counts its element's sites in the structure's order.", "Spin–orbit coupling is left out, which can move the gradients at and beside In. In our tests it moved some heavy elements' by next to nothing, and Bi's in Bi₂Se₃ by over half.", "The remaining notes are on the crystal's structure and ground state.", "The gap of a halide in r²SCAN+rVV10 is typically 25 to 35% too narrow, by our tests."], "structure": {"cell": {"a": 9.089, "c": 22.7}, "sites": [["K", "9d", 0.5, 0, 0.5], ["Zn", "3b", 0, 0, 0.5], ["In", "9e", 0.5, 0, 0], ["Br", "6c", 0, 0, 0.2477], ["Br", "18h", 0.1378, 0.8622, 0.568]], "relaxed_in": "r²SCAN+rVV10", "starting_structure": "a calculated one from the Alexandria database"}, "values": {"sites": {"K": {"Vzz_1e21_V_per_m2": 1.32, "asymmetry": 0.53, "isotope": "39K", "quadrupole_coupling_size_MHz": 1.93, "highest_NQR_line_MHz": 1.01}, "Zn": {"Vzz_1e21_V_per_m2": -0.121, "asymmetry": 0.0, "isotope": "67Zn", "quadrupole_coupling_size_MHz": 0.358, "highest_NQR_line_MHz": 0.107}, "In": {"Vzz_1e21_V_per_m2": 2.69, "asymmetry": 0.65, "isotope": "115In", "quadrupole_coupling_size_MHz": 50.2, "highest_NQR_line_MHz": 8.07}, "Br1": {"Vzz_1e21_V_per_m2": 0.78, "asymmetry": 0.0, "Vzz_axis": "along c", "isotope": "79Br", "quadrupole_coupling_size_MHz": 5.85, "highest_NQR_line_MHz": 2.93}, "Br2": {"Vzz_1e21_V_per_m2": 12.1, "asymmetry": 0.06, "Vzz_axis": "towards a neighbouring Zn", "isotope": "79Br", "quadrupole_coupling_size_MHz": 90.1, "highest_NQR_line_MHz": 45.1}}}, "ground_state": {"method": "r²SCAN+rVV10", "program": "dft", "energy_above_hull_meV_per_atom": 90, "magnetic_order": "none"}, "notes_on_the_results": {"notes": ["By Löwdin's projections, Br1's p orbital along the axis of Vzz holds 1.85 electrons, and the two across it 1.85 each on average; Br2's p orbital along the axis of Vzz holds 1.83 electrons, and the two across it 1.88 each on average. These counts move charge from anions to cations, so they compare only between sites with like neighbours, and to about 0.03 electron. In our tests an imbalance of under 0.2 electron followed the gradient poorly."]}, "run_times": {"this_property": ["r²SCAN+rVV10 single point with electric field gradients (15 atoms, 4×4×4 k-mesh): 44 s on 4 vCPUs (Intel Xeon).", "r²SCAN+rVV10 single point (15 atoms, 4×4×4 k-mesh): 65 s on 4 vCPUs (Intel Xeon).", "Together these used 7.3 vCPU-minutes."]}}